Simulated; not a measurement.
{"formula": "Y3PdZn3Ge2", "space_group": "P-62m", "property": "electric field gradients and quadrupole couplings", "method": {"name": "r²SCAN", "program": "our DFT code", "known_error": "In our tests on 74 crystals, 83 quadrupole couplings of various elements lay typically 10% from the measured ones, and within 25% four times in five, though small ones can be far off."}, "notes": ["The gradients are for atoms at rest. Vzz is the tensor's principal value of largest size. A coupling is the size of eQVzz/h, for the isotope's tabulated quadrupole moment Q (Stone, IAEA, INDC(NDS)-0833, 2021).", "The gradient at Pd is what is left of large parts that cancel. In our repeats of gradients over 0.3 × 10²¹ V/m² that passed our other checks, our DFT code's and VASP's sizes differed by over a quarter at 3 of 36 sites of Pd and 12 of 55 of Pt."], "caution": "Some of these results are doubtful; see the notes after them.", "structure": {"cell": {"a": 6.946, "c": 4.215}, "sites": [["Y", "3f", 0.4143, 0, 0], ["Pd", "1a", 0, 0, 0], ["Zn", "3g", 0.7647, 0, 0.5], ["Ge", "2d", "1/3", "2/3", 0.5]], "relaxed_in": "r²SCAN", "starting_structure": "a guess, made by putting other elements into another crystal's structure, and relaxing or resizing it with learned potentials"}, "values": {"sites": {"Y": {"Vzz_1e21_V_per_m2": -2.21, "asymmetry": 0.59}, "Pd": {"Vzz_1e21_V_per_m2": 1.69, "asymmetry": 0.0, "isotope": "105Pd", "quadrupole_coupling_size_MHz": 27.0, "highest_NQR_line_MHz": 8.11}, "Zn": {"Vzz_1e21_V_per_m2": -4.53, "asymmetry": 0.47, "Vzz_axis": "along c", "isotope": "67Zn", "quadrupole_coupling_size_MHz": 13.4, "highest_NQR_line_MHz": 3.85}, "Ge": {"Vzz_1e21_V_per_m2": -9.39, "asymmetry": 0.0, "isotope": "73Ge", "quadrupole_coupling_size_MHz": 44.5, "highest_NQR_line_MHz": 7.41}}}, "ground_state": {"method": "r²SCAN", "program": "our DFT code", "energy_above_hull_meV_per_atom": 0, "magnetic_order": "none"}, "notes_on_the_results": {"notes": ["At Y, Pd and Ge, a coarser mesh of k-points may change the gradient by up to a quarter, or by 0.04 × 10²¹ V/m² where it is small."]}, "run_times": {"this_property": ["Our DFT code, r²SCAN single point with electric field gradients (9 atoms, 2,736 k-points): 21 s on 16 vCPUs (AMD EPYC).", "Our DFT code, r²SCAN single point with electric field gradients (9 atoms, 1,215 k-points): 35 s on 4 vCPUs (Intel Xeon).", "Together these used 7.9 vCPU-minutes."]}}